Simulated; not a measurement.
{"formula": "NdCoSi3", "space_group": "I4mm", "property": "surface energy and work function", "of": {"face": "(0 0 1)", "terminations": ["Nd, with Si at 0.74 Å beneath it as cut", "Co, with 2 Si at 0.95 Å beneath it as cut"]}, "method": {"name": "r²SCAN on a slab", "program": "our DFT code", "known_error": "In our r²SCAN tests, work functions were 0.2 eV too low on average and up to 0.7 (37 faces of 16 crystals), and five elements' mean surface energies within 21% of measurement; compounds' are untested."}, "notes": ["The slab has no spin, so any moment that Co would take up at the face is left out.", "The surface stress is rough: in our test on one face of a metal, it went from 0.8 to 1.9 N/m with the mesh and the thickness.", "The cut breaks 23.6 Nd–Co (3.28 Å), 23.6 Nd–Si (3.20 Å) and 5.9 Co–Si (2.25 Å) bonds per nm², for the two new faces together.", "The slab's two sides differ, so its energy and stress are their means, and any pair of numbers is in the order of the terminations.", "The slab is bare and stoichiometric. A learned potential (PET-OMat) chose its cut and starting positions, from which r²SCAN relaxed it, with its middle held. A reconstruction may have been missed, and no other thickness was tried.", "The remaining notes are on the crystal's structure and ground state.", "Nd is calculated as trivalent, with its 4f electrons held in the core, so their moment and levels are left out. Its PAW file is pslibrary's, regenerated with an added f projector that was set by agreement with VASP."], "structure": {"cell": {"a": 4.117, "c": 9.574}, "sites": [["Nd", "2a", 0, 0, 0], ["Co", "2a", 0, 0, 0.3427], ["Si", "2a", 0, 0, 0.5776], ["Si", "4b", 0, 0.5, 0.2436]], "relaxed_in": "r²SCAN", "starting_structure": "a calculated one from the Materials Project", "slab": {"atoms": 15, "thickness_A": 14.4, "surface_cell": {"a": 4.12, "b": 4.12, "gamma": 90.0}}}, "values": {"mean_surface_energy_J_per_m2": 1.81, "work_function_eV": [2.74, 4.42], "mean_tensile_surface_stress_averaged_over_directions_N_per_m": 0.5, "outer_atoms_move_out_from_slab_middle_A": [{"Nd": -0.14}, {"Co": -0.1}]}, "ground_state": {"method": "r²SCAN", "program": "our DFT code", "energy_above_hull_meV_per_atom": 0, "magnetic_order_without_4f_moments": "none"}, "run_times": {"this_property": ["The learned potential PET-OMat, first guess at the structure, which DFT may not use (5 atoms): 6 s on 4 vCPUs (Intel Xeon).", "The learned potential PET-OMat, screening and relaxations of candidate slabs, 3 runs (at most 112 atoms): from 39 s (1 face) to 3.2 min (12 faces) on 16 vCPUs (AMD EPYC), summing to 4.6 min.", "Our DFT code, r²SCAN relaxation in a fixed cell, 4 runs (cell with vacuum): from 13 s (15 atoms, 81 k-points, 5 steps) to 85 s (40 atoms, 35 k-points, 5 steps) on 16 vCPUs (AMD EPYC), summing to 3.0 min.", "Our DFT code, r²SCAN single point, 5 runs: from 32 s (5 atoms, 2,688 k-points) to 97 s (40 atoms, 70 k-points, cell with vacuum) on 16 vCPUs (AMD EPYC), summing to 4.5 min.", "Our DFT code, r²SCAN single point, 3 runs: from 23 s (5 atoms, 14×14×14 k-mesh) to 82 s (5 atoms, 3,528 k-points) on 4 vCPUs (AMD EPYC), summing to 2.6 min.", "Together these used 3.4 vCPU-hours.", "These runs were for 4 cuts of its faces together."]}}